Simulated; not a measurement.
{"material": "amorphous SiO₂/largely crystalline HfO₂ with an oxide layer of 75% Tb and 25% P", "family": "dipole layers between amorphous silica and largely crystalline hafnia", "design": {"dopant": "Tb", "codopant": "P", "share": 25}, "added_cations_1e14_per_cm2": {"P": 1.81, "Tb": 5.44}, "method": "Learned potentials made this structure. NEP89 quenched the two films, and PET-MAD relaxed them, and then, with every mass set to 25 u, melted the middle of the stack at 5000 K, held it at 3200 K for 4.5 ps, cooled it to 1400 K in 9 ps and then to 100 K, and relaxed it. r²SCAN in our DFT code at 500 eV (PAW, Γ point, dipole correction) then relaxed it for up to 12 steps, towards 0.12 eV/Å. Atoms tagged 0 stayed where the potentials put them, and those tagged 2 moved as one body. The undoped stacks' and crystalline oxides' values were calculated beforehand in our DFT code, with the same PAW files. A threshold shift is the vacuum step of a blank, which is the same stack with a layer of HfO₂, less this stack's. The learned potential is poor for open 4f shells, so it melted Y in place of Tb, and only the DFT relaxation tells the two apart. There Tb is trivalent, with its 4f electrons held in the core, so their levels are left out of the gap. In trials with P alone, no chain of bonds joined the silica to the hafnia in 3 of 16 cells. The shift of such a cell is that of two separate faces with the oxide between them, and not of a bonded gate stack.", "check_against_measurements": "This method missed its check: for six elements, differences between mean shifts were 0.32 V off, where 0.25 was allowed and predicting no change gives 0.44. That supports a large change's direction, and not its size. The other quantities are unchecked. No measured shift was compared for P. No measured shift was compared for Tb.", "limits": "There is no silicon channel, gate metal or fixed charge, and the layer was put at the interface by hand. The potentials have no explicit long-range electrostatics. PET-MAD's energies favour large dipoles more than r²SCAN's do, so it probably exaggerates differences between layers. The slab's free faces can set its gap. The melt's height is fixed by an assumed volume for each oxide, which the added thickness mostly repeats.", "note": "This is one small glass. Its step scatters from glass to glass by 0.6 to 1.2 V, depending on the layer, so only the mean of many is a prediction. A state's shares are as our DFT code divides it among the atoms, and another division would give other shares.", "caution": "Some of these results are doubtful; see the notes after them.", "zero_of_the_shifts": "The blank only adds HfO₂ to HfO₂, which should shift nothing, yet its vacuum step lies 0.26 ± 0.05 V from that of the stack with no layer, for an unknown cause. So the zero of these shifts is unsure by about that much, and those from the blank were mostly more negative than the measured ones.", "threshold_shift_of_all_cells_V": {"mean": -0.314, "standard_error": 0.079, "cells": 126, "mean_from_the_stack_with_no_layer": -0.048}, "r2SCAN": {"vacuum_step_hafnia_less_silica_eV": -0.166, "slab_gap_eV": 3.861, "highest_filled_state_shares": {"O": 0.96, "Si": 0.0, "Hf": 0.04, "P": 0.0, "Tb": 0.0}, "lowest_empty_state_shares": {"O": 0.39, "Si": 0.0, "Hf": 0.6, "P": 0.0, "Tb": 0.0}, "threshold_shift_V": -2.22, "largest_force_left_eV_per_angstrom": 0.073, "dopants": {"P": {"effective_coordination_number": 3.93, "oxygen_bond_angstrom": 1.535, "share_of_its_oxygens_on_Si": 0.14, "share_of_its_oxygens_on_Hf": 0.43}, "Tb": {"effective_coordination_number": 4.9, "oxygen_bond_angstrom": 2.253, "share_of_its_oxygens_on_Si": 0.48, "share_of_its_oxygens_on_Hf": 0.43}}, "Si_O_Si_bridges": 43, "oxygens_on_one_Si": 10, "O_O_bonds": 0}, "structure_from_the_learned_potentials": {"cell_angstrom": [10.5, 10.5, 30.0], "elements": "O Si Si Si O O O Si O O O Si Si O Si O Si Si Si O Si O O Si O O O Si Si O O O O O Si O O Si O O Si O O O O Si O O Si O O O O Si O Si O O O Si Si O O Si O O O O O O O O Hf O O Hf O O O O Hf O O Hf Hf O Hf O O O Hf O Hf O O O O O Hf O Hf O O O Hf O O Hf O O Hf Hf O O Hf O O O O Hf Hf O O O O Hf O Hf O O Hf O O O Hf O O O Hf O Hf O O Hf O P O Tb Tb O O O O O O O Tb O O Tb O O P O Tb Tb", "tags": "1110001111100100011011100101100111000101100000110010101100000111001000012121221112122112221111122121211122121111212222112211112222121122222211211111111111111111111111", "positions_angstrom": [[3.693, 3.404, 12.548], [4.26, 4.526, 11.524], [6.699, 6.965, 9.355], [1.159, 3.825, 6.2], [6.919, 7.622, 6.215], [6.469, 1.469, 6.437], [10.29, 4.097, 10.104], [10.089, 4.32, 11.717], [8.984, 8.877, 12.701], [7.941, 0.509, 11.388], [3.596, 8.894, 15.056], [8.874, 3.632, 6.525], [10.361, 4.846, 8.7], [0.905, 2.539, 16.72], [3.841, 4.795, 6.003], [1.033, 4.197, 7.786], [7.846, 0.888, 7.114], [7.17, 1.163, 10.122], [4.22, 10.424, 10.282], [4.77, 3.497, 5.604], [7.233, 4.318, 10.895], [0.369, 0.828, 10.858], [2.09, 1.422, 13.066], [8.081, 8.376, 7.099], [1.217, 0.791, 8.436], [0.32, 5.682, 12.084], [1.856, 8.238, 7.617], [3.437, 7.546, 14.199], [0.879, 10.246, 9.728], [8.982, 2.022, 6.818], [10.392, 9.069, 9.069], [5.894, 4.552, 11.816], [6.14, 7.491, 10.785], [4.738, 7.432, 13.213], [2.26, 1.358, 7.334], [3.602, 4.779, 7.602], [3.718, 9.927, 8.827], [7.903, 10.04, 12.705], [2.317, 4.683, 5.411], [7.213, 2.795, 10.307], [3.579, 1.773, 12.537], [7.567, 8.204, 8.658], [1.594, 2.268, 6.185], [10.159, 4.002, 5.573], [4.715, 6.122, 5.682], [6.066, 3.047, 6.487], [3.478, 5.903, 11.472], [5.701, 0.529, 10.106], [0.318, 7.854, 8.092], [0.245, 6.421, 8.866], [1.814, 9.213, 10.548], [8.157, 9.908, 6.558], [0.063, 2.933, 12.462], [4.162, 3.597, 8.545], [10.368, 0.46, 13.463], [5.413, 8.266, 11.986], [7.372, 3.883, 5.963], [3.384, 2.216, 8.146], [7.768, 0.681, 8.7], [3.17, 9.232, 7.45], [5.41, 7.195, 6.692], [4.102, 3.859, 10.076], [7.38, 5.534, 9.807], [0.608, 1.383, 12.36], [5.585, 6.609, 8.206], [2.811, 0.039, 6.557], [3.476, 1.157, 11.019], [9.612, 7.793, 6.972], [8.996, 4.578, 7.848], [4.389, 8.449, 6.76], [5.712, 3.369, 8.059], [4.266, 9.166, 11.322], [4.189, 0.114, 24.16], [1.582, 8.848, 20.983], [5.661, 0.115, 22.776], [2.598, 10.401, 20.303], [2.896, 8.871, 24.533], [8.181, 7.113, 22.581], [9.172, 8.067, 15.726], [5.798, 7.163, 19.222], [0.23, 1.938, 18.923], [8.184, 3.614, 22.582], [0.268, 3.629, 19.958], [4.189, 3.614, 24.163], [6.773, 5.367, 23.067], [6.196, 3.146, 18.317], [7.52, 1.868, 17.333], [5.656, 7.115, 22.773], [0.09, 1.864, 24.584], [0.089, 8.866, 24.586], [5.586, 2.084, 19.882], [6.87, 5.27, 20.926], [8.693, 4.148, 20.197], [4.532, 0.447, 20.051], [1.727, 5.598, 20.856], [2.936, 0.115, 22.575], [5.337, 8.863, 24.588], [9.367, 8.536, 20.69], [9.441, 3.614, 24.164], [4.56, 5.357, 17.286], [1.522, 5.369, 23.061], [7.169, 1.916, 20.979], [7.755, 5.348, 18.729], [8.343, 2.715, 15.653], [1.526, 1.866, 23.06], [0.405, 7.118, 22.77], [7.969, 8.676, 18.634], [6.776, 1.864, 23.068], [1.906, 1.846, 20.842], [8.842, 2.794, 18.648], [5.505, 9.202, 18.92], [7.786, 7.193, 20.238], [5.661, 3.615, 22.776], [3.474, 8.991, 18.995], [1.525, 8.867, 23.059], [0.41, 0.116, 22.77], [0.087, 5.366, 24.586], [5.334, 5.366, 24.589], [9.487, 5.949, 20.47], [2.413, 3.789, 20.446], [9.439, 7.115, 24.163], [8.187, 0.108, 22.583], [4.456, 3.87, 20.096], [1.629, 0.404, 18.607], [0.675, 9.806, 16.019], [8.231, 10.312, 20.428], [2.934, 3.617, 22.579], [9.444, 0.112, 24.162], [8.147, 5.367, 24.537], [8.15, 1.867, 24.538], [9.611, 8.932, 17.352], [2.894, 5.371, 24.532], [4.806, 1.24, 13.46], [7.656, 0.481, 14.033], [6.774, 8.865, 23.066], [2.929, 7.124, 22.577], [0.408, 3.617, 22.771], [2.897, 1.868, 24.532], [4.186, 7.117, 24.161], [5.337, 1.864, 24.589], [0.501, 7.31, 20.288], [0.453, 7.833, 18.386], [8.147, 8.864, 24.539], [5.788, 5.175, 18.994], [2.88, 3.954, 16.032], [4.148, 4.949, 15.888], [3.2, 1.485, 16.538], [10.038, 1.341, 15.399], [0.011, 8.677, 14.17], [1.985, 7.622, 13.473], [3.502, 6.168, 15.16], [5.222, 4.292, 15.08], [6.419, 9.244, 12.804], [6.72, 8.915, 20.92], [6.813, 0.524, 18.898], [2.524, 3.136, 18.404], [1.758, 7.12, 11.321], [8.454, 4.372, 11.977], [5.176, 9.528, 17.036], [5.567, 10.139, 14.948], [9.116, 0.509, 17.226], [6.067, 1.47, 15.98], [2.434, 2.712, 16.933], [9.896, 0.724, 20.143], [2.743, 9.748, 17.043], [6.591, 2.64, 14.297]]}, "structure_after_r2SCAN": {"cell_angstrom": [10.5, 10.5, 30.0], "elements": "O Si Si Si O O O Si O O O Si Si O Si O Si Si Si O Si O O Si O O O Si Si O O O O O Si O O Si O O Si O O O O Si O O Si O O O O Si O Si O O O Si Si O O Si O O O O O O O O Hf O O Hf O O O O Hf O O Hf Hf O Hf O O O Hf O Hf O O O O O Hf O Hf O O O Hf O O Hf O O Hf Hf O O Hf O O O O Hf Hf O O O O Hf O Hf O O Hf O O O Hf O O O Hf O Hf O O Hf O P O Tb Tb O O O O O O O Tb O O Tb O O P O Tb Tb", "tags": "1110001111100100011011100101100111000101100000110010101100000111001000012121221112122112221111122121211122121111212222112211112222121122222211211111111111111111111111", "positions_angstrom": [[3.484, 3.557, 12.474], [4.187, 4.631, 11.498], [6.655, 7.025, 9.379], [1.159, 3.825, 6.2], [6.919, 7.622, 6.215], [6.469, 1.469, 6.437], [10.247, 4.127, 10.114], [10.025, 4.4, 11.718], [8.898, 9.018, 12.694], [7.904, 0.618, 11.346], [3.502, 9.272, 14.948], [8.874, 3.632, 6.525], [10.361, 4.846, 8.7], [0.786, 3.03, 16.496], [3.841, 4.795, 6.003], [1.033, 4.197, 7.786], [7.846, 0.888, 7.114], [7.138, 1.243, 10.083], [4.182, 10.549, 10.242], [4.77, 3.497, 5.604], [7.171, 4.365, 10.903], [0.282, 0.927, 10.784], [2.02, 1.472, 12.973], [8.081, 8.376, 7.099], [1.217, 0.791, 8.436], [0.238, 5.77, 12.065], [1.856, 8.238, 7.617], [3.34, 7.914, 14.124], [0.831, 10.295, 9.724], [8.982, 2.022, 6.818], [10.392, 9.069, 9.069], [5.826, 4.549, 11.854], [6.091, 7.617, 10.781], [4.646, 7.642, 13.176], [2.26, 1.358, 7.334], [3.602, 4.779, 7.602], [3.718, 9.927, 8.827], [7.857, 10.22, 12.708], [2.317, 4.683, 5.411], [7.177, 2.875, 10.26], [3.479, 1.919, 12.442], [7.567, 8.204, 8.658], [1.594, 2.268, 6.185], [10.159, 4.002, 5.573], [4.715, 6.122, 5.682], [6.066, 3.047, 6.487], [3.466, 6.033, 11.401], [5.65, 0.668, 10.026], [0.318, 7.854, 8.092], [0.245, 6.421, 8.866], [1.798, 9.336, 10.567], [8.157, 9.908, 6.558], [0.018, 3.029, 12.469], [4.162, 3.597, 8.545], [10.246, 0.604, 13.371], [5.387, 8.444, 11.979], [7.372, 3.883, 5.963], [3.384, 2.216, 8.146], [7.768, 0.681, 8.7], [3.17, 9.232, 7.45], [5.41, 7.195, 6.692], [4.113, 3.936, 10.055], [7.32, 5.599, 9.853], [0.534, 1.47, 12.285], [5.585, 6.609, 8.206], [2.811, 0.039, 6.557], [3.415, 1.305, 10.92], [9.612, 7.793, 6.972], [8.996, 4.578, 7.848], [4.389, 8.449, 6.76], [5.712, 3.369, 8.059], [4.247, 9.34, 11.31], [4.02, 0.849, 23.996], [1.392, 9.58, 20.835], [5.492, 0.85, 22.611], [2.444, 11.11, 20.172], [2.727, 9.606, 24.368], [8.012, 7.848, 22.417], [8.991, 8.572, 15.732], [5.65, 7.824, 19.073], [0.095, 2.613, 18.749], [8.015, 4.349, 22.418], [0.139, 4.344, 19.757], [4.02, 4.349, 23.999], [6.604, 6.102, 22.903], [6.094, 3.805, 18.109], [7.415, 2.492, 17.176], [5.487, 7.85, 22.609], [-0.079, 2.599, 24.419], [-0.08, 9.6, 24.422], [5.438, 2.774, 19.674], [6.73, 5.963, 20.754], [8.586, 4.843, 20.005], [4.367, 1.159, 19.86], [1.582, 6.302, 20.685], [2.766, 0.85, 22.41], [5.168, 9.598, 24.424], [9.22, 9.258, 20.501], [9.272, 4.349, 23.999], [4.465, 5.861, 17.13], [1.353, 6.104, 22.897], [6.992, 2.659, 20.804], [7.645, 6.025, 18.565], [8.207, 3.21, 15.41], [1.357, 2.601, 22.896], [0.236, 7.853, 22.606], [7.799, 9.333, 18.486], [6.607, 2.599, 22.904], [1.746, 2.56, 20.686], [8.738, 3.494, 18.422], [5.342, 9.861, 18.848], [7.639, 7.888, 20.091], [5.492, 4.35, 22.612], [3.326, 9.619, 18.965], [1.356, 9.602, 22.894], [0.241, 0.851, 22.605], [-0.082, 6.101, 24.422], [5.165, 6.101, 24.425], [9.339, 6.659, 20.325], [2.265, 4.487, 20.284], [9.27, 7.85, 23.999], [8.018, 0.843, 22.418], [4.306, 4.549, 19.893], [1.423, 0.997, 18.485], [0.524, 10.298, 15.914], [8.089, 11.021, 20.283], [2.764, 4.352, 22.415], [9.274, 0.847, 23.998], [7.978, 6.102, 24.372], [7.981, 2.602, 24.374], [9.479, 9.536, 17.284], [2.724, 6.106, 24.368], [4.753, 1.487, 13.329], [7.62, 0.742, 13.976], [6.605, 9.6, 22.902], [2.76, 7.859, 22.413], [0.239, 4.352, 22.606], [2.728, 2.603, 24.367], [4.017, 7.852, 23.997], [5.168, 2.599, 24.425], [0.377, 7.996, 20.171], [0.384, 8.478, 18.26], [7.978, 9.599, 24.375], [5.685, 5.845, 18.844], [2.817, 4.37, 15.892], [4.048, 5.385, 15.762], [3.07, 1.933, 16.457], [9.89, 1.788, 15.193], [-0.072, 8.961, 14.184], [1.896, 7.92, 13.379], [3.316, 6.562, 15.073], [5.118, 4.76, 14.92], [6.372, 9.435, 12.795], [6.556, 9.632, 20.761], [6.679, 1.199, 18.738], [2.33, 3.652, 18.251], [1.697, 7.225, 11.318], [8.387, 4.412, 11.988], [4.975, 10.084, 16.962], [5.527, 10.515, 14.904], [9.012, 1.122, 17.112], [5.972, 1.937, 15.838], [2.298, 3.173, 16.794], [9.706, 1.519, 20.039], [2.574, 10.227, 16.966], [6.446, 3.08, 14.115]]}, "notes_on_the_results": {"known_limit": "Where our DFT code holds a lanthanide's 4f shell in the core, it uses pslibrary's PAW files with an added f projector. That projector was set by agreement with VASP, so a repeat in VASP isn't wholly independent. "}, "run_times": ["melt and quench of 2 cells with the learned potential PET-MAD, 64 runs (166 atoms): 2,420 to 5,360 s each on 4 vCPUs (AMD EPYC, Intel Xeon).", "r²SCAN relaxation in our DFT code, 128 runs (166 atoms): 146 to 1,028 s each on 16 vCPUs (AMD EPYC, Intel Xeon).", "HSE06 single point in our DFT code, 4 runs (166 atoms): 544 to 955 s each on 16 vCPUs (AMD EPYC, Intel Xeon)."]}